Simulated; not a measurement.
{"film": "amorphous In–Ga–Zn oxide (In:Ga:Zn = 1:2:1)", "defect": "an oxygen vacancy", "method": "Plane-wave PAW DFT in VASP 6.6.1, with the potentials In_d, Ga_d_GW, Zn, O and H, at 450 eV, in a periodic amorphous cell of about 72 metal atoms, made self-consistent at the one k-point (¼, ¼, ¼). Each run begins with a rough one in PBEsol, which in a charged cell gives a BRMIX warning, as it starts from neutral atoms. Every run is a single point at a structure that r²SCAN relaxed in our DFT code, in a cell that a learned potential had quenched. A defect's structure is a minimum from a search about one site. It needn't be the lowest there, nor its charge the stable one. The cell has one defect for about 100 O, and a uniform background cancels any charge. Its O are matched to the perfect film's by the least movement, which also names any vacant site, and a distance from the defect is from the nearest of that site and its H. r²SCAN and LAK are meta-GGAs, and HSE06 is a screened hybrid. A shift is a core electron's binding energy, as XPS sees it, less its element's mean in the perfect cell. An initial-state shift has no hole, and is that of the depth of r²SCAN's 1s level, for the metals too. A shift with the hole comes from the cost in total energy of taking an electron from one atom's O 1s, In 3d, Ga 2p or Zn 2p shell and out of the cell, while the valence electrons relax, without spin, and the atoms and the other core electrons are held. That cost less the 1s level's depth is set against its mean over eight O, or two atoms of that metal, drawn at random from the perfect cell, and the difference is added to the initial-state shift. A defect's cell is aligned with the perfect one on the levels of the half of the atoms that lie furthest from the defect. The atoms described are any hydroxyl's O, the nearest metal to any H on metal and, where electrons are trapped, the nearby metal or pair of metals whose spheres gain most s electrons in r²SCAN. Beside an H, those must also match the metals that hold the electrons in our DFT code. If that leaves no O or no metal, the most changed one is added, which is that within 4 Å whose 1s level the defect moves most, up or down. In, Ga and Zn count as bonded to O within 2.65, 2.35 and 2.5 Å, and to H within 2.45, 2.2 and 2.25, and H to O within 1.3.", "film's_making": "The film is modelled by 8 cubic, periodic and stoichiometric cells of 171 atoms, with no surface and no hydrogen of their own. A learned potential cooled each from a melt, at 10 K/ps from 1,900 to 700 K, at no pressure. r²SCAN relaxed the cells to zero pressure, though a cube keeps a shear stress of about 1 GPa, and aged them: it put a vacancy (neutral, and +2) or a proton at each O, or a hydride beside each metal atom, relaxed, undid that and relaxed again, and kept any form that was over 0.04 eV lower with no O–O or metal–metal bond. A wider search can still find lower ones. A sputtered or ALD film isn't made so, and its structure may differ.", "known_errors": "An initial-state shift can have the wrong sign beside a defect: in our first 450 or so defects, r²SCAN's hole added 0.4 to 1.0 eV at a hydroxyl, and took 0.3 to 1.0 eV from a metal with trapped electrons, 0.2 ± 0.1 from a hydride's metal and 0.1 ± 0.2 from an O beside a vacancy. Beside a charged defect that was alone, with no free carriers, the shifts would be roughly 0.2 eV higher for each positive charge and lower for each negative one, which can be 100% of them, and that isn't added. The few drawn atoms leave the zero of the shifts with a hole unsure by about 0.04 eV, or 8% of a shift of 0.5 eV. In five defects' cells, a cutoff of 600 eV or four k-points moved r²SCAN's shifts by at most 0.01 eV, or 2% of their mean size. Between gases, such shifts were within about 5% of those of PySCF with all electrons, though each metal had only two or three gases. No larger cell was tried, and no second code has repeated a film.", "lab_check": "Against hydroxyls' measured O 1s shifts in eight crystalline hydroxides and oxyhydroxides, r²SCAN's were 14% (0.16 eV) off on average, mostly too small, which passes our bar of 25%. LAK's and HSE06's were 12% off. In amorphous InGaZnO₄, ZnGa₂O₄ and ZnAl₂O₄, seven separations of O 1s from a metal's line, less the same in that metal's own oxide, were 92% (0.23 eV) off in r²SCAN, which misses that bar, though the sources themselves scatter by 0.1 to 0.3 eV. The shifts of metal–metal bonds in GaSe and InSe had the right sign and were 33% too small, but are too few for a test. No shift at a vacancy or a hydride was checked.", "series": "XPS shifts: oxygen vacancies in amorphous In–Ga–Zn oxide (In:Ga:Zn = 1:2:1)", "cell": {"name": "cell 5, site 161", "atoms_with_no_defect": "In18 Ga36 Zn18 O99", "side_Å": 13.03, "film's_density_g/cm³": 5.66}, "charge": "+2", "metals_about_the_vacant_site_in_the_perfect_film": "InGaZn", "atoms_within_4_Å_of_the_defect_or_described_below,_by_their_numbers_in_this_cell,_xyz_in_Å": "the vacant site: 0.00 0.00 0.00; In 16: 1.47 0.64 -1.34; O 144: 2.11 0.69 0.59; Zn 65: 1.22 -0.24 1.94; Ga 31: -2.26 1.30 0.15; O 88: -0.46 -0.79 2.52; O 153: -2.56 -0.04 -0.97; O 77: -1.28 2.78 -0.37; O 112: 0.33 1.81 -2.50; O 149: -1.91 1.74 1.93; O 109: 1.87 -0.66 -3.00; O 110: 2.34 -1.90 2.00; Ga 27: -1.86 -1.93 2.51; O 82: -1.50 -3.27 1.34; Ga 51: -0.81 3.19 -2.12", "about_this_form": ["The perfect film here is a lower form of the cell, to which the search for this defect led, though the drawn atoms are the first form's."], "atoms": [{"line": "O 1s of atom 110", "is": "the most changed O within 4 Å", "neighbours_(and_how_many_O_each_metal_has)": "Ga at 1.79 Å (3 O), Ga at 1.87 Å (4 O), Zn at 2.01 Å (4 O)", "from_the_defect_Å": 3.62, "in_the_perfect_film": "Ga at 1.81 Å (4 O), Ga at 1.85 Å (4 O), Zn at 1.98 Å (4 O)", "moved_from_there_Å": 0.22, "initial-state_shift_in_r²SCAN_eV": 0.58, "of_which_the_change_from_the_perfect_film_eV": 0.82, "shift_with_the_hole_eV": {"r²SCAN": 0.68, "LAK": 0.68, "HSE06": 0.72}}, {"line": "Ga 2p of atom 31", "is": "the most changed metal within 4 Å", "neighbours": "O at 1.78, 1.85, 1.86 and 2.10 Å; nearest metal Zn at 2.91 Å", "from_the_defect_Å": 2.61, "in_the_perfect_film": "O at 1.83, 1.83, 1.88 and 1.90 Å; nearest metal Zn at 3.07 Å", "moved_from_there_Å": 0.8, "initial-state_shift_in_r²SCAN_eV": 0.54, "of_which_the_change_from_the_perfect_film_eV": 0.66, "shift_with_the_hole_eV": {"r²SCAN": 0.43, "LAK": 0.45, "HSE06": 0.45}}], "other_atoms_within_4_Å": {"columns": "the atom (and its neighbours), its distance from the defect in Å, its initial-state shift in r²SCAN, and the change in that from the perfect film, in eV", "rows": ["In 16 (4 O, was 5 O) 2.09 0.37 0.28", "O 144 (InZn2, was InGaZn2) 2.30 0.02 0.34", "Zn 65 (4 O) 2.31 0.33 0.66", "O 88 (InGaZn) 2.68 -0.28 0.27", "O 153 (Ga2, was Ga2Zn) 2.73 -0.28 0.10", "O 77 (InGa2) 3.08 0.06 0.33", "O 112 (InGaZn) 3.10 -0.11 0.51", "O 149 (In3Ga) 3.22 0.13 0.07", "O 109 (InGaZn) 3.59 -0.20 0.12", "Ga 27 (4 O) 3.68 -0.20 0.14", "O 82 (Ga3) 3.84 0.13 -0.04", "Ga 51 (4 O) 3.91 -0.33 0.17"]}, "initial-state_shifts_in_r²SCAN_of_the_cell's_98_O": {"mean_change_from_the_perfect_film_of_the_9_within_4_Å_eV": 0.28, "greatest_eV": {"here": 1.09, "at_the_same_sites_in_the_perfect_film": 0.94}, "number_over_+0.8_eV": {"here": 7, "at_the_same_sites_in_the_perfect_film": 3}}, "rough_addition_to_the_shifts_beside_the_defect_if_it_were_alone,_with_no_background_or_free_carriers,_as_a_point_charge_in_the_film's_calculated_static_permittivity_eV": 0.42, "mean_seconds_for_one_hole_on_16_vCPUs,_with_the_last_two_starting_from_r²SCAN's_orbitals": {"the start in PBEsol": 308, "r²SCAN": 532, "LAK": 455, "HSE06": 2672}, "run_times": ["r²SCAN ground state, with core levels and field gradients, in VASP, 2 runs (170 to 171 atoms): 660 to 909 s each on 16 vCPUs (AMD EPYC).", "single points with a core hole in r²SCAN, then LAK, then HSE06, in VASP, 2 runs (170 atoms): 2,714 to 5,223 s each on 16 vCPUs (AMD EPYC, Intel Xeon).", "LAK ground state, with core levels and field gradients, in VASP (170 atoms): 859 s on 16 vCPUs (AMD EPYC).", "HSE06 ground state, with core levels and field gradients, in VASP (170 atoms): 3,746 s on 16 vCPUs (Intel Xeon)."]}